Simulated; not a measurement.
{"formula": "Cs2TlVOF5", "space_group": "I4mm", "property": "band gap", "method": {"name": "HSE06, without phonons or spin–orbit coupling, but for the values that name the coupling", "program": "dft", "known_error": "In our tests on seven magnetic oxides of Ti or V, HSE06's gap was 0.9 to 2.2 eV wider than the measured one."}, "notes": ["Excitations within a partly filled d shell can absorb light far below this gap.", "That is with the moments along c, and is only an estimate, since a magnet's band edges may be other states in the two methods.", "Coordinates of k are in the reciprocal axes of the conventional cell.", "The remaining notes are on the crystal's structure and ground state.", "r²SCAN+U can choose the wrong magnetic order, or give one to a crystal that really has none.", "A U can give moments to a compound with one d electron that really has none, as it does the metal SrVO₃, and VO₂, whose ions really pair."], "caution": "The crystal's structure or ground state is in some doubt; see the notes after the results.", "structure": {"cell": {"a": 6.519, "c": 9.096}, "sites": [["Cs", "4b", 0, 0.5, 0], ["Tl", "2a", 0, 0, 0.2506], ["V", "2a", 0, 0, 0.7631], ["O", "2a", 0, 0, 0.9438], ["F", "2a", 0, 0, 0.5397], ["F", "8c", 0.2096, 0.2096, 0.7392]], "relaxed_in": "r²SCAN+U (U = 1 eV on V)", "starting_structure": "a calculated one from the Open Quantum Materials Database"}, "values": {"band_gap_eV": 4.18, "gap_type": "direct", "valence_top_at": "zone-boundary point k = (0.5, 0.5, 0.5)", "conduction_bottom_at": "zone-boundary point k = (0.5, 0.5, 0.5)", "least_direct_gap_eV": 4.18, "band_gap_with_spin_orbit_eV": 4.16, "sizes_of_the_largest_moments_within_atomic_spheres_μB": {"V": 0.74}}, "ground_state": {"method": "r²SCAN+U", "program": "dft", "energy_above_hull_meV_per_atom": 0, "band_gap_eV": 2.36, "band_gap_with_spin_orbit_eV": 2.33, "magnetic_order": "ferromagnetic", "kind_of_order_is_decided_in_this_method": false}, "notes_on_the_results": {"notes": ["Both edges belong to the majority spin.", "The valence bands are as high at the zone-boundary point k = (0.5, 0.5, 0), to within 0.01 eV.", "The gap with spin–orbit coupling is HSE06's, less the 0.02 eV that the coupling takes from the gap in r²SCAN+U on this structure.", "The remaining notes are on the crystal's structure and ground state.", "The magnetic order is undecided, since the lowest states are too close to rank with confidence."]}, "run_times": {"this_property": ["HSE06 single point with band energies (10 atoms, 75 k-points, bands at 5 k-points, spin-polarised): 20 s on 16 vCPUs (AMD EPYC)."]}}